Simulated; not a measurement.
{"formula": "La2OSeF2", "space_group": "R-3m", "property": "Seebeck coefficient against doping and temperature", "of": {"carriers": "electrons"}, "method": {"name": "Boltzmann equation at a constant relaxation time, on HSE06's bands with spin–orbit coupling, as our own script fitted them to its levels and r²SCAN's", "program": "The DFT code and BoltzTraP2 26.3.1", "known_error": "In our only tests with gaps over 1 eV in r²SCAN, on three oxides and TiCoSb, whose gaps reach 2.2 eV, it fell short of all 14 measured coefficients, typically by a third. Our checks add no k-points between the lines that a note describes, so a value can occasionally be off by several times what they show, above all where many bands cross near an edge, as in a supercell."}, "notes": ["Each mass is that of one parabolic band with as many electrons and the same conductivity or Seebeck coefficient.", "While one sign of carrier conducts, the coefficient depends on how the relaxation time changes with energy, and not on its length. The second set of values has scattering in proportion to the density of states, which in doped crystals missed measurements by more, nearly always falling short, and sometimes had the wrong sign.", "The highest power factor is sought among the dopings of 10¹⁷ to 10²¹ per cm³ that give the coefficient the carriers' own sign, and leave the Fermi level within 0.5 eV of the gap.", "Doping only moves the Fermi level in the static crystal's bands, which is crude at 10²¹ per cm³. Phonon drag and polarons are left out, and whether the crystal can be so doped or so heated isn't calculated.", "The remaining notes are on the crystal's structure and ground state.", "The gap in r²SCAN is typically 20 to 30% too narrow, by our tests."], "caution": "Some of these results are doubtful; see the notes after them.", "structure": {"cell": {"a": 4.154, "c": 44.643}, "sites": [["La", "6c", 0, 0, 0.1332], ["La", "6c", 0, 0, 0.2934], ["O", "6c", 0, 0, 0.1862], ["Se", "6c", 0, 0, 0.4207], ["F", "6c", 0, 0, 0.0358], ["F", "6c", 0, 0, 0.348]], "relaxed_in": "r²SCAN", "starting_structure": "a calculated one from the Open Quantum Materials Database"}, "values": {"net_doping_per_cm3": [1e+18, 1e+19, 1e+20, 1e+21], "seebeck_coefficient_microvolt_per_K": {"300 K": [-580, -381, -182, -38], "600 K": [-640, -442, -245, -74], "900 K": [-681, -483, -286, -102]}, "seebeck_coefficient_with_scattering_by_density_of_states_microvolt_per_K": {"300 K": [-574, -375, -172, -2], "600 K": [-618, -419, -219, -23], "900 K": [-648, -449, -250, -52]}, "seebeck_coefficient_by_axis_microvolt_per_K": {"a": {"300 K": [-580, -381, -182, -36], "600 K": [-640, -441, -244, -70], "900 K": [-679, -480, -283, -97]}, "c": {"300 K": [null, null, null, null], "600 K": [null, null, null, -268], "900 K": [-914, -715, -509, -254]}}, "conductivity_over_relaxation_time_1e18_per_ohm_m_s": {"300 K": [0.023, 0.23, 2.3, 17], "600 K": [0.02, 0.2, 2.0, 15], "900 K": [0.017, 0.17, 1.7, 13]}, "conductivity_over_relaxation_time_by_axis_1e18_per_ohm_m_s": {"a": {"300 K": [0.034, 0.34, 3.4, 25], "600 K": [0.031, 0.3, 3.0, 22], "900 K": [0.025, 0.25, 2.5, 19]}, "c": {"300 K": [null, null, null, null], "600 K": [null, null, null, 0.87], "900 K": [0.00057, 0.0057, 0.062, 1.2]}}, "fermi_level_above_the_conduction_band_bottom_eV": {"300 K": [-0.12, -0.06, 0.01, 0.18], "600 K": [-0.29, -0.17, -0.04, 0.16], "900 K": [-0.47, -0.29, -0.11, 0.13]}, "conductivity_mass_in_electron_masses": {"300 K": [1.2, 1.2, 1.2, 1.7], "600 K": [1.4, 1.4, 1.4, 1.9], "900 K": [1.6, 1.6, 1.7, 2.2]}, "seebeck_mass_in_electron_masses": {"300 K": [2.0, 1.9, 1.8, 1.3], "600 K": [1.6, 1.6, 1.5, 1.3], "900 K": [1.4, 1.4, 1.4, 1.2]}, "highest_power_factor_over_relaxation_time_1e10_W_per_m_K2_s": {"300 K": 7.5, "600 K": 14, "900 K": 18}, "doping_at_that_power_factor_per_cm3": {"300 K": 1e+20, "600 K": 2e+20, "900 K": 4e+20}, "seebeck_coefficient_at_that_power_factor_microvolt_per_K": {"300 K": -175, "600 K": -171, "900 K": -180}, "gap_of_these_bands_eV": 3.62}, "ground_state": {"method": "r²SCAN", "program": "dft", "energy_above_hull_meV_per_atom": 16, "magnetic_order": "none"}, "notes_on_the_results": {"notes": ["The bands are r²SCAN's, corrected by a fit to HSE06's own levels at 36 k-points. Near the edges the fit misses a point that is left out of it by about 5 meV, on average.", "The bands have a gap of 3.62 eV, against a gap of 2.95 eV in r²SCAN with spin–orbit coupling. HSE06 places f bands only roughly, so these results would be unreliable if the narrow f bands of La lay near a band edge, which this calculation doesn't tell.", "The sums count the calculated bands' states within 1.2 eV of the band edges, with BoltzTraP2's limit on the Fermi function's argument (fd._FD_XMAX) set to 60. For the second set, our script finds the mean squared velocity at each energy in bins of 0.005 meV, on up to eight randomly shifted k-meshes.", "BoltzTraP2 interpolated the bands from 629 k-points that symmetry leaves distinct, and misses further points near the edges by about 1 meV. The crystal's lattice planes lie up to 14.9 Å apart, so each k-point near a band edge was put on a line of 16 across the zone, at right angles to those planes. As a check, the sums were repeated with lines of half as many, and with a Fourier series that is smoother from one line to the next, each time with other random shifts. That changes the given tables of Seebeck coefficients and conductivities by 4% or less, with a coefficient's size taken as at least 86 μV/K and at most 500. The values along an axis are null wherever it conducts under 2% as well as the best, since the fit's errors of a few meV can exceed the bands' own dispersion along it.", "The values without an axis are for grains of all orientations side by side. It can conduct under 5% as well along c as it does at best, so the coefficient there is of little use.", "The remaining notes are on the crystal's structure and ground state.", "The crystal lies 16 meV per atom above another structure of this formula, one from OQMD in space group P6_3/m."]}, "run_times": {"this_property": ["r²SCAN+SOC single point with band energies, 3 runs (12 atoms, 49 k-points): from 8 s (bands at 10 k-points) to 25 s (bands at 74 k-points) on 16 vCPUs (AMD EPYC), summing to 44 s.", "r²SCAN+SOC single point with band energies (12 atoms, 49 k-points, bands at 4 k-points): 17 s on 4 vCPUs (AMD EPYC).", "Gaussian-process model of a hybrid's correction to the bands, 3 runs: 1 to 2 s each on 4 vCPUs (Intel Xeon), summing to 4 s.", "HSE06+SOC single point with band energies, 2 runs (12 atoms, 16 k-points, light settings): 2.6 min (bands at 14 k-points) and 2.8 min (bands at 18 k-points) on 16 vCPUs (AMD EPYC).", "r²SCAN+SOC single point with band energies, 5 runs (12 atoms, 49 k-points): from 25 s (bands at 113 k-points) to 33 s (bands at 114 k-points) on 16 vCPUs (Intel Xeon), summing to 2.5 min.", "BoltzTraP2, band interpolation and Boltzmann transport, 3 runs (12 atoms, 7 bands): from 14 s (321 irreducible k-points) to 33 s (629 irreducible k-points) on 4 vCPUs (AMD EPYC), summing to 74 s.", "Together these used 2.4 vCPU-hours."]}}